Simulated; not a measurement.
{"formula": "Pd14CuSn", "space_group": "Amm2", "property": "electric field gradients and quadrupole couplings", "method": {"name": "r²SCAN", "program": "our DFT code", "known_error": "In our tests on 74 crystals, none a known magnet or with a U, 83 quadrupole couplings lay typically 10% from the measured ones, but small ones can be far off, and in four salts with nearly degenerate d orbitals Fe's Mössbauer splittings were mostly 1.6 to 3 times too large."}, "notes": ["The gradients are for atoms at rest. Vzz is the tensor's principal value of largest size. A coupling is the size of eQVzz/h, for the isotope's tabulated quadrupole moment Q (Stone, IAEA, INDC(NDS)-0833, 2021). A site's number counts its element's sites in the structure's order.", "Spin–orbit coupling is left out, which can move the gradients at and beside Sn. In our tests it moved some heavy elements' by next to nothing, and Bi's in Bi₂Se₃ by over half.", "The gradients are those of the magnetic state, whose order, uneven filling of the orbitals or slight distortion can give a site a gradient or an asymmetry that the structure's symmetry forbids. Where it makes a site's atoms differ, the largest is given. An NQR line leaves out the hyperfine field of that order, which would split it."], "caution": "Some of these results are doubtful; see the notes after them.", "structure": {"cell": {"a": 9.058, "b": 5.582, "c": 9.516}, "sites": [["Pd", "2a", 0, 0, 0.0005], ["Pd", "2a", 0, 0, 0.5], ["Pd", "4c", 0.2481, 0, 0.6698], ["Pd", "4c", 0.251, 0, 0.171], ["Pd", "4d", 0, 0.249, 0.2509], ["Pd", "4e", 0.5, 0.2501, 0.5942], ["Pd", "8f", 0.2552, 0.2477, 0.4192], ["Cu", "2b", 0.5, 0, 0.3411], ["Sn", "2b", 0.5, 0, 0.8419]], "relaxed_in": "r²SCAN", "starting_structure": "a calculated one from the Alexandria database"}, "values": {"sites": {"Pd1": {"Vzz_1e21_V_per_m2": 1.44, "asymmetry": 0.86, "isotope": "105Pd", "quadrupole_coupling_size_MHz": 23.0, "highest_NQR_line_MHz": 6.23}, "Pd2": {"Vzz_1e21_V_per_m2": -1.16, "asymmetry": 0.61, "isotope": "105Pd", "quadrupole_coupling_size_MHz": 18.6, "highest_NQR_line_MHz": 5.24}, "Pd3": {"Vzz_1e21_V_per_m2": -1.1, "asymmetry": 0.22, "isotope": "105Pd", "quadrupole_coupling_size_MHz": 17.6, "highest_NQR_line_MHz": 5.23}, "Pd4": {"Vzz_1e21_V_per_m2": -1.17, "asymmetry": 0.23, "isotope": "105Pd", "quadrupole_coupling_size_MHz": 18.6, "highest_NQR_line_MHz": 5.53}, "Pd5": {"Vzz_1e21_V_per_m2": -1.13, "asymmetry": 0.91, "isotope": "105Pd", "quadrupole_coupling_size_MHz": 18.1, "highest_NQR_line_MHz": 4.86}, "Pd6": {"Vzz_1e21_V_per_m2": 4.05, "asymmetry": 0.02, "isotope": "105Pd", "quadrupole_coupling_size_MHz": 64.6, "highest_NQR_line_MHz": 19.4}, "Pd7": {"Vzz_1e21_V_per_m2": 1.65, "asymmetry": 0.74, "isotope": "105Pd", "quadrupole_coupling_size_MHz": 26.4, "highest_NQR_line_MHz": 7.28}, "Cu": {"Vzz_1e21_V_per_m2": 3.41, "asymmetry": 0.07, "Vzz_axis": "along b (towards a neighbouring Sn)", "isotope": "63Cu", "quadrupole_coupling_size_MHz": 18.1, "highest_NQR_line_MHz": 9.07}, "Sn": {"Vzz_1e21_V_per_m2": 3.82, "asymmetry": 0.83}}}, "ground_state": {"method": "r²SCAN", "program": "our DFT code", "energy_above_hull_meV_per_atom": 32, "magnetic_order": "ferromagnetic", "kind_of_order_is_decided_in_this_method": false}, "notes_on_the_results": {"notes": ["By Löwdin's projections, Cu's d orbitals hold 9.78 electrons, and dxy + dx²−y² − (dxz + dyz)/2 − dz² is +0.04, with z along the axis of Vzz. These counts move charge from anions to cations, so they compare only between sites with like neighbours, and to about 0.03 electron. A positive imbalance makes Vzz more positive, but uneven p orbitals, which aren't counted, often outweigh it.", "The gradient at Pd1, Pd2, Pd3, Pd4, Pd5, Pd6 and Pd7 is what is left of large parts that cancel. In our repeats of gradients over 0.3 × 10²¹ V/m² that passed our other checks, our DFT code's and VASP's sizes differed by over a quarter at 3 of 36 sites of Pd and 12 of 55 of Pt.", "At Pd1, Pd2, Pd3, Pd4, Pd5, Pd6, Pd7 and Sn, a coarser mesh of k-points may change the gradient by up to a quarter, or by 0.04 × 10²¹ V/m² where it is small.", "Where the asymmetry is near 1, Vzz's sign and axis say little.", "The remaining notes are on the crystal's structure and ground state.", "The magnetic order is undecided, since the lowest states are too close to rank with confidence. DFT often gives a metal weak moments that the real one lacks, so this one's may not be real."]}, "run_times": {"this_property": ["Our DFT code, r²SCAN single point with electric field gradients, 2 runs (16 atoms, spin-polarised): 1.9 min (360 k-points) and 4.4 min (864 k-points) on 16 vCPUs (Intel Xeon).", "Our DFT code, r²SCAN single point (16 atoms, 960 k-points, spin-polarised): 4.7 min on 16 vCPUs (Intel Xeon).", "Together these used 2.9 vCPU-hours."]}}